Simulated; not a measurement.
{"formula": "LiBi2IrO6", "space_group": "P2_1/c", "property": "relaxed structure and formation energy", "method": {"name": "r²SCAN", "program": "The DFT code, and the DFT code for spin–orbit coupling, in r²SCAN's locally collinear form", "known_error": "On oxides and halides in our tests, it missed measured formation enthalpies by 0.07 eV per atom and volumes by 1% on average. Its competing phases and elements may have used any of our builds. Put on one zero, their energies agreed within 0.13 meV per atom in nine of ten, but about one magnetic run in fifty ended in another state."}, "notes": ["A learned potential took the relaxation's first steps, and DFT finished it. No distortion of lower symmetry was looked for, except any that an order of spins or orbitals brings, so the crystal may be unstable against one.", "The values with spin–orbit coupling rest on a further run, with no atom moved and the spins started along c. All the others leave it out. In our tests on four compounds of Pb, formation energies lay 0.12 eV per atom below measured enthalpies on average without the coupling, and 0.03 below with it.", "The hull is built from a list of measured and predicted phases of these elements, in the same method. Most of those were relaxed by a learned potential and then loosely by DFT, which in a few left the potential's cell as it was.", "In our tests the cohesive energies of 22 transition metals missed by 0.4 eV per atom on average, and a compound carries its elements' errors in proportion.", "Without spin–orbit coupling, which lowers free atoms of Tl, Pb, Bi and Po, the cohesive energy is too high.", "A label such as O1 counts that element's sites, in the structure's order.", "The formation energy is relative to bcc Li, rhombohedral Bi, fcc Ir and O₂ molecules.", "Our list of phases has no other structure of this formula, so none was compared.", "Its gap is called direct or indirect in the zone of the magnetic cell, which is twice as large as the crystal's primitive cell and folds its bands.", "The magnetic orders were compared without spin–orbit coupling, which is strong on Ir, and can change which is lowest.", "r²SCAN can choose the wrong magnetic order, or give one to a crystal that really has none."], "caution": "Some of these results are doubtful; see the notes after them.", "values": {"formation_energy_eV_per_atom": -1.295, "energy_above_hull_meV_per_atom": 7, "cohesive_energy_eV_per_atom": 4.33, "band_gap_eV": 0.43, "gap_is_direct": false, "least_direct_gap_eV": 0.5, "density_g_per_cm3": 9.36, "volume_Å3_per_atom": 12.65, "magnetic_order": "antiferromagnetic", "kind_of_order_is_decided_in_this_method": true, "net_moment_μB_per_formula_unit": 0.0, "formation_energy_with_spin_orbit_eV_per_atom": -1.215, "band_gap_with_spin_orbit_eV": 0.41, "dimensions_of_bonding": 3, "is_polar": false, "nearest_neighbours_Å": {"Ir–O": 1.91, "Li–O": 2.09, "Bi–O": 2.28}, "neighbours": {"Li": "6 O (2 at 2.09, 2 at 2.21 and 2 at 2.29 Å) [LiO₆ octahedron, angles 80 to 100°]", "Bi": "7 O at 2.28 to 2.92 Å [1 more O at 3.05 Å]", "Ir": "6 O (2 at 1.91 and 4 at 2.01 Å) [IrO₆ octahedron, angles 84 to 96°]", "O1": "1 Ir at 2.01 Å, 1 Li at 2.09 Å and 2 Bi at 2.28 and 2.31 Å", "O2": "1 Ir at 2.01 Å, 1 Li at 2.21 Å and 2 Bi at 2.28 and 2.36 Å", "O3": "1 Ir at 1.91 Å, 1 Li at 2.29 Å and 3 Bi (1 at 2.43, 1 at 2.68 and 1 at 2.92 Å)"}, "shortest_distances_of_other_pairs_Å": {"Li–Bi": 3.07, "Bi–Ir": 3.27, "Bi–Bi": 3.67, "Li–Ir": 3.9}, "lowest_mixture_of_other_formulas": [{"formula": "Bi3IrO7", "space_group": "P-1", "share_of_atoms": 0.733, "formation_energy_eV_per_atom": -1.172, "structure_is_by_analogy": true}, {"formula": "Li3IrO4", "space_group": "C2/m", "share_of_atoms": 0.267, "formation_energy_eV_per_atom": -1.658, "structure_is_from": "OQMD"}], "energy_above_that_mixture_meV_per_atom": 7}, "structure": {"cell": {"a": 5.474, "b": 5.923, "c": 9.428, "beta": 124.17}, "sites": [["Li", "2a", 0, 0, 0], ["Bi", "4e", 0.2258, 0.0766, 0.7279], ["Ir", "2d", 0.5, 0, 0.5], ["O", "4e", 0.1545, 0.0456, 0.2574], ["O", "4e", 0.2046, 0.668, 0.0232], ["O", "4e", 0.3812, 0.2354, 0.0622]], "relaxed_in": "r²SCAN", "before_relaxation": {"source": "a guess, made by putting other elements into another crystal's structure, and relaxing or resizing it with learned potentials", "space_group": "P2_1/c", "cell": {"a": 5.446, "b": 5.803, "c": 9.482, "beta": 124.71}, "sites": [["Li", "2a", 0, 0, 0], ["Bi", "4e", 0.2366, 0.0639, 0.7314], ["Ir", "2d", 0.5, 0, 0.5], ["O", "4e", 0.1551, 0.0475, 0.2596], ["O", "4e", 0.2151, 0.6731, 0.0297], ["O", "4e", 0.3836, 0.2273, 0.0668]]}}, "notes_on_the_results": {"notes": ["Through its 6 O, Li shares faces with 2 Bi, edges with 2 Bi, and corners with 4 Bi and 6 Ir. Through its 7 O, Bi shares a face with 1 Li, edges with 1 Li, 2 Bi and 3 Ir, and corners with 2 Li, 6 Bi and 1 Ir. Through its 6 O, Ir shares edges with 6 Bi, and corners with 6 Li and 2 Bi.", "The relaxed crystal is itself among the listed phases, one built by analogy with a form of LiSm₂IrO₆.", "Spin–orbit coupling changes the gap by at most a third, and on average narrows the direct gaps by under a third of the least one, so the bands are taken not to be inverted by it.", "Without a U, the gap in r²SCAN of a compound with moments on an open d shell can be several times too narrow.", "The two runs' gaps are 0.41 eV with the coupling and 0.44 eV without it. The gap with the coupling is given as it stands, so its difference from the ground state's own gap includes the change of PAW data. The spins' common axis was held where it started, and another may be lower in energy.", "With spin–orbit coupling, Ir's spin density can point many ways within each atom, and r²SCAN has no unique form for that. The run with it takes the locally collinear form, which follows the spin's direction at each point. The gap and Ir's spin can depend strongly on that choice, and on the code. The projected form, which is the DFT code's default and takes only the spin along one axis, tends to give narrower gaps, and the multicollinear form wider ones. None is known to be the most accurate. We haven't tested this form's energies or densities of states against another code."]}, "run_times": {"relaxation_and_ground_state": ["The learned potential PET-MAD, first guess at the structure, which DFT may not use (20 atoms): 11 s on 4 vCPUs (Intel Xeon).", "r²SCAN single point, 2 runs (20 atoms): 15 s (72 k-points, light settings) and 23 s (36 k-points, spin-polarised) on 4 vCPUs (Intel Xeon).", "r²SCAN single point, 14 runs (spin-polarised): from 11 s (20 atoms, 72 k-points, light settings) to 46 s (20 atoms, 350 k-points) on 16 vCPUs (Intel Xeon), summing to 4.7 min.", "r²SCAN relaxation, 2 runs (spin-polarised): 36 s (40 atoms, 36 k-points, 9 steps) and 91 s (20 atoms, 160 k-points, 10 steps) on 16 vCPUs (Intel Xeon).", "r²SCAN single point with band energies, 3 runs (40 atoms, 80 k-points, spin-polarised): from 69 s (bands at 35 k-points) to 1.8 min (bands at 109 k-points) on 16 vCPUs (Intel Xeon), summing to 4.3 min.", "r²SCAN single point with band energies (40 atoms, 32 k-points, bands at 13 k-points, spin-polarised): 20 s on 16 vCPUs (Intel Xeon).", "r²SCAN+SOC single point with band energies (40 atoms, 32 k-points, bands at 13 k-points, with a search for the band edges over many further k-points): 2.3 min on 16 vCPUs (Intel Xeon).", "Together these used 3.7 vCPU-hours."]}}